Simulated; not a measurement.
{"formula": "SrCuGa", "space_group": "P2_13", "property": "electric field gradients and quadrupole couplings", "method": {"name": "r²SCAN", "program": "dft", "known_error": "In our tests on 74 crystals, 83 quadrupole couplings of various elements lay typically 10% from the measured ones, and within 25% four times in five, though small ones can be far off."}, "notes": ["The gradients are for atoms at rest. Vzz is the tensor's principal value of largest size. A coupling is the size of eQVzz/h, for the isotope's tabulated quadrupole moment Q (Stone, IAEA, INDC(NDS)-0833, 2021)."], "caution": "Some of these results are doubtful; see the notes after them.", "values": {"sites": {"Sr": {"Vzz_1e21_V_per_m2": -1.03, "asymmetry": 0.0, "isotope": "87Sr", "quadrupole_coupling_size_MHz": 7.58, "highest_NQR_line_MHz": 1.26}, "Cu": {"Vzz_1e21_V_per_m2": 4.91, "asymmetry": 0.0, "Vzz_axis": "along ⟨111⟩", "isotope": "63Cu", "quadrupole_coupling_size_MHz": 26.1, "highest_NQR_line_MHz": 13.1}, "Ga": {"Vzz_1e21_V_per_m2": 8.83, "asymmetry": 0.0, "isotope": "69Ga", "quadrupole_coupling_size_MHz": 36.5, "highest_NQR_line_MHz": 18.3}}}, "structure": {"cell": {"a": 6.565}, "sites": [["Sr", "4a", 0.1104, 0.1104, 0.1104], ["Cu", "4a", 0.8358, 0.8358, 0.8358], ["Ga", "4a", 0.4101, 0.4101, 0.4101]], "relaxed_in": "r²SCAN", "starting_structure": "a calculated one from the Alexandria database"}, "ground_state": {"method": "r²SCAN", "program": "dft", "energy_above_hull_meV_per_atom": 18, "magnetic_order": "none"}, "notes_on_the_results": {"notes": ["Among the atoms of Cu, Vzz lies along 4 different directions.", "By Löwdin's projections, Cu's d orbitals hold 9.71 electrons, and dxy + dx²−y² − (dxz + dyz)/2 − dz² is −0.08, with z along the axis of Vzz. These counts move charge from anions to cations, so they compare only between sites with like neighbours, and to about 0.03 electron. A positive imbalance makes Vzz more positive, but uneven p orbitals, which aren't counted, often outweigh it.", "At Sr and Ga, a coarser mesh of k-points may change the gradient by up to a quarter, or by 0.04 × 10²¹ V/m² where it is small."]}, "run_times": {"this_property": ["r²SCAN single point with electric field gradients, 2 runs (12 atoms): 32 s (432 k-points) and 42 s (686 k-points) on 4 vCPUs (AMD EPYC).", "r²SCAN single point (12 atoms, 432 k-points): 46 s on 4 vCPUs (AMD EPYC).", "Together these used 8.0 vCPU-minutes."]}}